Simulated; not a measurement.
{"formula": "In2O3", "space_group": "R-3c", "property": "point defect", "of": {"defect": "O vacancy"}, "method": {"name": "r²SCAN supercell at one k-point, searched from several starting structures in PBEsol, corrected for its size, and set against HSE06's band edges", "program": "VASP 6.6.1, with our DFT code for the band edges and the permittivity, and pydefect 0.10.1 for the correction", "known_error": "Seven anion vacancies' levels were 0.6 eV from measured ones on average; formation energies were 0.5 eV off for Schottky and Frenkel pairs, nearly all in halides, and a like calculation of neutral oxygen vacancies was 0.8 eV off."}, "notes": ["Charges from +2 to 0 were calculated, in a supercell of 60 atoms whose images lie 9.7 Å apart. There, at one mean-value k-point, away from Γ, VASP relaxed six defect structures with PBEsol, and then, with r²SCAN, the best at each charge that the defect held. A relaxation stops, often at its first step in the second functional, once it is predicted to gain under 4 meV more in the first or 8 meV in the second, and that gain is counted. One that runs out of steps may have up to 50 meV left. The size correction (after Kumagai and Oba) uses a static permittivity of 11.1 to 14.0 by axis.", "The remaining notes are on the crystal's structure and ground state.", "The measured crystal that matches it was made under high pressure, and may be only metastable at normal pressure.", "A real form can lie above another if it is made at high pressure or temperature. DFT can also misrank two forms, as r²SCAN puts rutile above anatase, and hcp Co above bcc.", "The gap of an oxide of Zn, Cd, In or tetravalent Sn in r²SCAN is often half the real one."], "caution": "Some of these results are doubtful; see the notes after them.", "values": {"host_band_gap_eV": 2.74, "stable_charges": [2, 1, 0], "further_charges_may_be_stable": true, "transition_levels": [{"charges": "+2/+1", "above_valence_band_eV": 2.46, "below_conduction_band_eV": 0.27}, {"charges": "+1/0", "above_valence_band_eV": 2.6, "below_conduction_band_eV": 0.14}], "formation_energy_with_fermi_level_at_valence_band_top_eV": {"+2": -3.76, "+1": -1.29, "0": 1.3}, "formation_energy_with_fermi_level_in_mid_gap_eV": -1.02, "growth_for_these_energies": {"favours_the_defect": "most", "chemical_potentials_from_elements_at_0_K_eV": {"O": -2.96}, "in_equilibrium_with": ["solid InO from Alexandria"]}, "opposite_growth": {"chemical_potentials_from_elements_at_0_K_eV": {"O": -1.1}, "in_equilibrium_with": ["O₂ gas at 1000 K and 1 bar"], "adds_to_formation_energy_eV": 1.86}, "unpaired_electrons": {"+2": 0, "+1": 1, "0": 0}, "capture_of_a_carrier": {"charge_before": 1, "captures": "hole", "zero_phonon_line_eV": 2.46, "relaxation_energy_eV": 0.81, "mean_phonon_energy_meV": 37, "huang_rhys_factor": 21.9, "classical_barrier_to_nonradiative_capture_eV": 0.84, "emission_peak_if_radiative_eV": 1.65, "emission_width_at_300_K_eV": 0.52}}, "structure": {"cell": {"a": 5.508, "c": 14.561}, "sites": [["In", "12c", 0, 0, 0.143], ["O", "18e", 0.2966, 0, 0.25]], "relaxed_in": "r²SCAN", "starting_structure": "a measured one from the Crystallography Open Database"}, "ground_state": {"method": "r²SCAN", "program": "our DFT code", "energy_above_hull_meV_per_atom": 21, "magnetic_order": "none"}, "notes_on_the_results": {"notes": ["Aligned by the mean electrostatic potential, HSE06's valence-band top lies 0.75 eV below r²SCAN's, and its conduction-band bottom 0.17 eV above r²SCAN's, whose gap is 1.81 eV with the supercell's settings. Unless it is said below, a deep level stays put while those edges move, so its depth changes by that edge's shift.", "At a charge of +2, its 4 nearest In (at first 2.13 to 2.26 Å away) move about 0.2 Å outwards. At a charge of +1, with one unpaired electron and 39% of the atoms' spin on two In and two O, its 4 nearest In (at first 2.13 to 2.26 Å away) move about 0.05 Å outwards. At a charge of 0, its 4 nearest In (at first 2.13 to 2.26 Å away) move by up to 0.1 Å outwards and 0.2 Å inwards.", "At a charge of +1 the defect can capture a hole from the valence-band top, which frees 2.46 eV. The atoms then move, by 3.8 amu^½ Å in mass-weighted distance, and give 0.81 eV to phonons, so the emission peaks at 1.65 eV. Of that relaxation, 0.30 eV is the correction for the cell's size, mostly for the ions' polarisation beyond it. The motion and its forces are only those within the cell. By the forces that set off that motion, the phonons' mean energy is 37 meV, and so the Huang–Rhys factor is 22. That makes the band 0.41 eV wide at half its height in the cold, and 0.52 eV at 300 K. The two states' parabolas cross 0.84 eV up, which is the classical barrier to capture without light. Any error in HSE06's gap passes into these energies. Stiff modes rule the phonons' mean energy, so the Huang–Rhys factor is a lower bound. The hole is taken from its band's edge, though by this method it first traps itself in this crystal, by 0.34 eV, which would lower the zero-phonon line by as much. In our tests in GaN, this method's emission peaks were 0.15 to 0.9 eV too low.", "No run was made at a negative charge, since the search stops where PBEsol shows no level of the defect's own for more electrons, so such a state isn't ruled out.", "O₂ is taken as no richer than at 1000 K and 1 bar, and all else is at 0 K. With the Fermi level less than 1.88 eV above the valence-band top its energy is below zero, so it would form until it had pushed the Fermi level back.", "The charge +1 is stable by only 0.06 eV, which is within this method's error, so it may not be stable at all. HSE06 often makes so wide a gap too narrow, by a few tenths of an eV or, in the widest, by over 2 eV, so levels may lie further from one edge or both than is given, and one just inside the true gap may be missed. The edges' error also passes into the formation energies of charged states, and of those with a shallow or localised carrier.", "The remaining notes are on the crystal's structure and ground state.", "The crystal lies 21 meV per atom above another structure of this formula, a measured one (COD 2310009) in space group Ia-3."]}, "run_times": {"this_property": ["Our DFT code, r²SCAN single point (10 atoms, 4×4×4 k-mesh): 6 s on 4 vCPUs (Intel Xeon Platinum 8488C).", "Our DFT code, HSE06 single point with band energies, 2 runs (10 atoms, 4×4×4 k-mesh, bands at 1 k-point): 9 to 13 s each on 16 vCPUs (AMD EPYC).", "Our DFT code, r²SCAN single point with band energies (10 atoms, 196 k-points, bands at 4 k-points): 11 s on 4 vCPUs (Intel Xeon).", "Our DFT code, r²SCAN DFPT Γ-point phonons, permittivity and Born charges with their ground state (10 atoms, 5×5×5 k-mesh, further k-points of its own for the field's response): 52 s on 4 vCPUs (Intel Xeon 6975P-C).", "pydefect, finite-size charge corrections, 8 runs: 2 to 4 s each on 4 vCPUs (AMD EPYC), summing to 21 s.", "Its runs, timed or not, include those on the perfect crystal, and any on an element, but not those behind its hull of competing phases."]}}